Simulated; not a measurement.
{"formula": "Sr2Pt3Zn4Al", "space_group": "P-4m2", "property": "relaxed structure and formation energy", "method": {"name": "r²SCAN", "program": "our DFT code", "known_error": "On alloys and other crystals with few anions or none in our tests, it missed measured formation enthalpies by 0.05 eV per atom and volumes by 1.5% on average. Its competing phases and elements may have used any of our builds. Put on one zero, their energies agreed within 0.13 meV per atom in nine of ten, but about one magnetic run in fifty ended in another state."}, "notes": ["A learned potential took the relaxation's first steps, and DFT finished it. No distortion of lower symmetry was looked for, except any that an order of spins or orbitals brings, so the crystal may be unstable against one.", "The values with spin–orbit coupling rest on a further run, with no atom moved. All the others leave it out. In our tests on six compounds, our DFT code and VASP differed by 0.01 eV per atom on average in the coupling's effect on the formation energy.", "The hull is built from a list of measured and predicted phases of these elements, in the same method. Most of those were relaxed by a learned potential and then loosely by DFT, which in a few left the potential's cell as it was.", "In our tests the cohesive energies of 22 transition metals missed by 0.4 eV per atom on average, and a compound carries its elements' errors in proportion.", "The states at the Fermi level are averaged over about 0.1 eV.", "A label such as Pt1 counts that element's sites, in the structure's order.", "The formation energy is relative to fcc Sr (ferromagnetic in r²SCAN, unlike the real metal; the moments lower that metal by about 8 meV per Sr atom), fcc Pt, hcp Zn and fcc Al.", "Our list of phases has no other structure of this formula, so none was compared."], "structure": {"cell": {"a": 4.15, "c": 11.343}, "sites": [["Sr", "2g", 0, 0.5, 0.2567], ["Pt", "1a", 0, 0, 0], ["Pt", "2g", 0, 0.5, 0.6342], ["Zn", "1c", 0.5, 0.5, 0.5], ["Zn", "1d", 0, 0, 0.5], ["Zn", "2g", 0, 0.5, 0.861], ["Al", "1b", 0.5, 0.5, 0]], "relaxed_in": "r²SCAN", "before_relaxation": {"source": "a calculated one from the Alexandria database", "space_group": "P-4m2", "cell": {"a": 4.18, "c": 11.5}, "sites": [["Sr", "2g", 0, 0.5, 0.2569], ["Pt", "1a", 0, 0, 0], ["Pt", "2g", 0, 0.5, 0.6353], ["Zn", "1c", 0.5, 0.5, 0.5], ["Zn", "1d", 0, 0, 0.5], ["Zn", "2g", 0, 0.5, 0.8605], ["Al", "1b", 0.5, 0.5, 0]]}}, "values": {"formation_energy_eV_per_atom": -0.658, "energy_above_hull_meV_per_atom": 84, "cohesive_energy_eV_per_atom": 3.67, "band_gap_eV": 0.0, "states_at_fermi_level_per_eV_per_atom": 0.4, "unenhanced_sommerfeld_coefficient_mJ_per_K2_per_mol_of_atoms": 0.93, "density_g_per_cm3": 8.91, "volume_Å3_per_atom": 19.54, "magnetic_order": "none", "formation_energy_with_spin_orbit_eV_per_atom": -0.632, "band_gap_with_spin_orbit_eV": 0.0, "states_at_fermi_level_with_spin_orbit_per_eV_per_atom": 0.4, "dimensions_of_bonding": 3, "is_polar": false, "nearest_neighbours_Å": {"Pt–Zn": 2.57, "Zn–Al": 2.61, "Sr–Pt": 3.18}, "neighbours": {"Sr": "6 Pt (4 at 3.18 and 2 at 3.58 Å), 8 Zn (4 at 3.22 and 4 at 3.45 Å) and 2 Al at 3.58 Å", "Pt1": "4 Zn at 2.61 Å, 4 Al at 2.93 Å and 4 Sr at 3.58 Å [distorted cuboctahedron]", "Pt2": "5 Zn at 2.57 Å and 4 Sr at 3.18 Å", "Zn1 and Zn2": "4 Pt at 2.57 Å, 4 Zn at 2.93 Å and 4 Sr at 3.45 Å [distorted cuboctahedron]", "Zn3": "3 Pt (1 at 2.57 and 2 at 2.61 Å), 2 Al at 2.61 Å and 4 Sr at 3.22 Å", "Al": "4 Zn at 2.61 Å, 4 Pt at 2.93 Å and 4 Sr at 3.58 Å [distorted cuboctahedron]"}, "lowest_mixture_of_other_formulas": [{"formula": "SrPtZn2", "space_group": "Pnma", "share_of_atoms": 0.4, "formation_energy_eV_per_atom": -0.632, "structure_is_by_analogy": true}, {"formula": "SrPt2Zn4", "space_group": "P4_2/mnm", "share_of_atoms": 0.35, "formation_energy_eV_per_atom": -0.633, "structure_is_by_analogy": true}, {"formula": "SrPt2Al2", "space_group": "I4/mmm", "share_of_atoms": 0.25, "formation_energy_eV_per_atom": -1.071, "structure_is_from": "OQMD"}], "energy_above_that_mixture_meV_per_atom": 84}, "notes_on_the_results": {"notes": ["No lower state came from starting with parallel spins."]}, "run_times": {"relaxation_and_ground_state": ["The learned potential PET-MAD, first guess at the structure, which DFT may not use (10 atoms): 11 s on 4 vCPUs (AMD EPYC).", "Our DFT code, r²SCAN single point, 5 runs (10 atoms): from 21 s (243 k-points, light settings) to 44 s (432 k-points) on 4 vCPUs (Intel Xeon), summing to 2.7 min.", "Our DFT code, r²SCAN relaxation (10 atoms, 196 k-points, 6 steps): 55 s on 4 vCPUs (Intel Xeon).", "Our DFT code, r²SCAN single point with band energies (10 atoms, 256 k-points, bands at 121 k-points): 18 s on 16 vCPUs (Intel Xeon).", "Our DFT code, r²SCAN single point with density of states (10 atoms, 147 k-points, 1,176-point k-mesh for the density of states): 24 s on 16 vCPUs (Intel Xeon).", "Our DFT code, r²SCAN+SOC single point with density of states (10 atoms, 147 k-points, 1,176-point k-mesh for the density of states): 62 s on 16 vCPUs (Intel Xeon).", "Together these used 43 vCPU-minutes."]}}